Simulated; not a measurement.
{"formula": "Zn4Si2O7(OH)2·H2O", "space_group": "Imm2", "property": "relaxed structure and ground state", "method": {"name": "vdW-DF2", "program": "VASP 6.6.1", "in_general": "The crystal is relaxed with density functional theory in VASP, a plane-wave PAW code, using vdW-DF2, a nonlocal van der Waals functional, with spin. DFT starts from a learned potential's guess (PET-MAD or PET-OMat) where that lies near the starting structure, and from the starting structure too where the guess goes far. A few collinear magnetic orders are tried wherever a moment survives, and the relaxation keeps the starting symmetry unless such an order lowers it. All this is at 0 K, for perfectly ordered crystals, without zero-point energy, spin–orbit coupling or a Hubbard U. VASP gives the energies, forces and stresses, and our own optimiser moves the atoms and the cell, with the stress corrected for the finite cutoff."}, "notes": ["Its formula, as written here, counts as 2 formula units."], "values": {"volume_Å3_per_atom": 12.36, "density_g_per_cm3": 3.24, "formation_energy_eV_per_atom": -1.843, "band_gap_eV": 2.91, "least_direct_gap_eV": 3.09, "magnetic_order": "none"}, "structure": {"cell": {"a": 8.6, "b": 10.952, "c": 5.247}, "sites": [["Zn", "8e", 0.2031, 0.1633, 0], ["H", "4c", 0.3774, 0, 0.1693], ["H", "4c", 0.4119, 0, 0.644], ["Si", "4d", 0, 0.1459, 0.5063], ["O", "2a", 0, 0, 0.5871], ["O", "2b", 0, 0.5, 0.026], ["O", "4c", 0.3053, 0, 0.0259], ["O", "4d", 0, 0.1666, 0.196], ["O", "8e", 0.1587, 0.2044, 0.6346]], "relaxed_in": "vdW-DF2", "starting_structure": "a measured one from the Crystallography Open Database", "before_relaxation": {"space_group": "Imm2", "cell": {"a": 8.367, "b": 10.73, "c": 5.115}, "sites": [["Zn", "8e", 0.2047, 0.1613, 0], ["H", "4c", 0.374, 0, 0.1904], ["H", "4c", 0.4256, 0, 0.6432], ["Si", "4d", 0, 0.1465, 0.5076], ["O", "2a", 0, 0, 0.5912], ["O", "2b", 0, 0.5, 0.0195], ["O", "4c", 0.305, 0, 0.041], ["O", "4d", 0, 0.1669, 0.1938], ["O", "8e", 0.1602, 0.2055, 0.6362]]}}, "measured": ["Measured at an unlisted temperature: a = 8.367 Å, b = 10.730 Å and c = 5.115 Å (Zeitschrift für Kristallographie, 1977; COD 9008269). The relaxed volume is 7.6% larger. In the measured cell, the relaxed fractional coordinates put every atom within 0.12 Å of its measured place."], "notes_on_the_results": {"notes": ["Relaxed Zn₄Si₂O₇(OH)₂·H₂O (its formula unit is taken as Zn₂H₂SiO₅): space group Imm2, 20 atoms in the primitive cell, 12.36 Å³ per atom, 3.24 g/cm³", "Neighbours: Zn has 4 O (2 at 2.00, 1 at 2.01 and 1 at 2.03 Å) [ZnO₄ tetrahedron]. H1 and H2 have 1 O at 0.98 Å, and face 1 O at 2.15 to 2.20 Å (O–H···O 154 to 170°). Si has 4 O (1 at 1.64 and 3 at 1.65 Å) [SiO₄ tetrahedron, angles 106 to 113°]. O1 has 2 Si at 1.65 Å (150° apart). O2 has 2 H at 0.98 Å (102° apart). O3 has 1 H at 0.98 Å and 2 Zn at 2.00 Å (Zn–O–Zn 127°). O4 and O5 have 1 Si at 1.64 to 1.65 Å and 2 Zn at 2.00 to 2.03 Å. The shortest Zn–Si distance is 3.13 Å, Si–Si 3.20 Å and Zn–Zn 3.34 Å.", "Formation energy: −1.843 eV per atom, from hcp Zn (space group P6_3/mmc), H₂ molecules, Si (space group Fd-3m) and O₂ molecules.", "Magnetism: no moments survive from a start with parallel spins.", "Band gap (vdW-DF2): 2.91 eV, indirect, from the zone-boundary point k = (0, 0.5, 0.5) to Γ. The least direct gap is 3.09 eV, at Γ. Here k is in the reciprocal axes of the conventional cell."]}, "run_times": {"this_calculation": ["VASP, vdW-DF2 single point (20 atoms, 24 k-points, spin-polarised, light settings): 56 s on 32 vCPUs (AMD EPYC).", "The learned potential PET-OMat, finite-difference Hessian to precondition DFT's relaxation, 2 runs (20 atoms): 12 to 15 s each on 4 vCPUs (AMD EPYC).", "VASP, vdW-DF2 relaxation, 2 runs (20 atoms): 2.5 min (96 k-points, 3 steps) and 5.0 min (24 k-points, 6 steps) on 32 vCPUs (AMD EPYC).", "VASP, vdW-DF2 single point with band energies (20 atoms, 45 k-points, bands at 61 k-points): 2.3 min on 32 vCPUs (AMD EPYC).", "Together these used 5.8 vCPU-hours."]}}